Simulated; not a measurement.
{"formula": "BaCu6Ge2S8", "space_group": "Pbcm", "property": "effective masses", "method": {"name": "r²SCAN without spin–orbit coupling or phonons, as the bare bands' conductivity masses, averaged over each edge's carriers at 300 K", "program": "The DFT code and BoltzTraP2 26.3.1"}, "notes": ["A carrier's mass is the harmonic mean over directions.", "The distance to the next band is the least at one k-point, among the states within 0.1 eV of the edge.", "The remaining notes are on the crystal's structure and ground state.", "r²SCAN puts Cu's and Ag's filled d levels too high, so such a compound's gap is typically 0.6 to 1.1 eV too narrow, and can close."], "caution": "Some of these results are doubtful; see the notes after them.", "structure": {"cell": {"a": 6.109, "b": 11.979, "c": 17.485}, "sites": [["Ba", "4d", 0.0693, 0.2281, 0.25], ["Cu", "8e", 0.0517, 0.0042, 0.6285], ["Cu", "8e", 0.4424, 0.5926, 0.5469], ["Cu", "8e", 0.4924, 0.2059, 0.1247], ["Ge", "4c", 0.0082, 0.25, 0], ["Ge", "4d", 0.4566, 0.9573, 0.25], ["S", "4d", 0.1903, 0.4962, 0.25], ["S", "4d", 0.4219, 0.7716, 0.25], ["S", "8e", 0.2251, 0.63, 0.0556], ["S", "8e", 0.2285, 0.1656, 0.584], ["S", "8e", 0.3128, 0.0269, 0.1404]], "relaxed_in": "r²SCAN", "starting_structure": "a calculated one from the Materials Project"}, "values": {"electron_mass_mₑ": 0.25, "electron_masses_by_direction_mₑ": {"along c": 0.23, "along a": 0.25, "along b": 0.27}, "electron_density_of_states_mass_mₑ": 0.23, "effective_density_of_conduction_states_at_300_K_per_cm3": 2.8e+18, "conduction_bottom_at": "Γ", "distance_to_the_next_conduction_band_eV": 0.31, "hole_mass_mₑ": 2.1, "hole_masses_by_direction_mₑ": {"along a": 1.3, "along c": 2.0, "along b": 5.3}, "hole_density_of_states_mass_mₑ": 2.6, "effective_density_of_valence_states_at_300_K_per_cm3": 1e+20, "valence_top_at": "Γ", "distance_to_the_next_valence_band_eV": 0.0}, "ground_state": {"method": "r²SCAN", "program": "dft", "energy_above_hull_meV_per_atom": 24, "magnetic_order": "none"}, "notes_on_the_results": {"notes": ["The gap of these bands, 1.19 eV, is well under HSE06's with spin–orbit coupling, 2.07, so a light band's mass is probably too light.", "A check of the slopes at some points suggests that the interpolation makes the holes about 10% too heavy."], "on_the_method": {"known_error": "These bands' gap is far from HSE06's, which our tests don't cover, and a light band's mass can then be off by a factor of two or more."}}, "run_times": {"this_property": ["r²SCAN single point with band energies, 8 runs (68 atoms, 8 k-points): from 38 s (bands at 16 k-points) to 5.2 min (bands at 241 k-points) on 16 vCPUs (AMD EPYC), summing to 30 min.", "BoltzTraP2, band interpolation and Boltzmann transport (68 atoms, 16 bands, 472 irreducible k-points): 8 s on 4 vCPUs (Intel Xeon).", "Together these used 7.9 vCPU-hours."]}}